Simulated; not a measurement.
{"formula": "RbNa2Sn2Br7", "space_group": "Imm2", "property": "spin–orbit splittings at the band edges", "method": {"name": "r²SCAN with spin–orbit coupling", "program": "dft", "known_error": "In our tests on 11 semiconductors with no atom heavier than tellurium, r²SCAN's split-off energies were typically 5% under the measured ones (in Carrier and Wei, arXiv:cond-mat/0403409), while its gaps are usually too narrow, and its spin splittings have had only one test against measurement (Sakano et al., arXiv:1205.3005)."}, "notes": ["The bands, and so the gap, were made self-consistent with spin–orbit coupling, with no atom moved.", "Coordinates of k are in the reciprocal axes of the conventional cell.", "The remaining notes are on the crystal's structure and ground state.", "The gap of a halide in r²SCAN+rVV10 is typically 25 to 35% too narrow, by our tests.", "With spin–orbit coupling a gap in r²SCAN+rVV10 is usually too narrow, so it needn't be nearer the real one than the gap without."], "caution": "The crystal's structure or ground state is in some doubt; see the notes after the results.", "structure": {"cell": {"a": 5.845, "b": 22.911, "c": 5.876}, "sites": [["Rb", "2a", 0, 0, 0], ["Na", "4d", 0, 0.2504, 0.476], ["Sn", "4d", 0, 0.3765, 0.9745], ["Br", "2b", 0, 0.5, 0.9401], ["Br", "4d", 0, 0.1181, 0.4718], ["Br", "4d", 0, 0.2453, 0.977], ["Br", "4d", 0, 0.3828, 0.4502]], "relaxed_in": "r²SCAN+rVV10", "starting_structure": "a calculated one from the Alexandria database"}, "values": {"r²SCAN_gap_without_the_coupling_eV": 1.3, "r²SCAN_gap_with_the_coupling_eV": 1.11, "valence_top_at": "zone-boundary point k = (0.5, 0.5, 0.5)", "conduction_bottom_at": "near k = (0.49, 0.39, 0.5)", "valence_spin_splitting_meV": 5, "conduction_spin_splitting_meV": 30, "conduction_spin_splitting_coefficient_α_eV_Å": 1.0}, "ground_state": {"method": "r²SCAN+rVV10", "program": "dft", "energy_above_hull_meV_per_atom": 49, "magnetic_order": "none"}, "notes_on_the_results": {"notes": ["Without the coupling, neither edge is a threefold level that lies clear of the other bands, so no split-off energy is given.", "Spins at the valence edge: the band's two branches lie 4.6 meV apart. The edge is a valley away from the k-points at which time reversal makes them meet, so it has no linear coefficient. Of such points the band comes nearest to the edge at the zone-boundary point k = (0.5, 0, 0.5), 1.4 meV lower, near which its branches part by 2αk, with α of 0.46 eV Å roughly along [1 0 0] and next to nothing across it.", "Spins at the conduction edge: the band's two branches lie 30 meV apart. The edge lies 0.107 Å⁻¹ from the zone-boundary point k = (0.5, 0, 0.5), where time reversal makes them meet, and 7.3 meV lower than the band there. Near that point they part by 2αk, with a linear coefficient α of 1.04 eV Å roughly along [1 0 0], 0.11 along [0 1 0], and next to nothing at right angles to both. The edge's offset is partly in a direction with less splitting, and parts the levels only as 0.016 Å⁻¹ would at the largest α. The spins keep mostly to one axis, along [0 1 0]. Their component along it makes up 100% of their squared length, with each direction of k weighted by its splitting squared. Rashba's pattern makes up 53% of the spins' squared length, with the same weights.", "The remaining notes are on the crystal's structure and ground state.", "The crystal's relaxation moved far from the starting structure."]}, "run_times": {"this_property": ["r²SCAN single point, 2 runs (12 atoms): 19 s (25 k-points) and 37 s (100 k-points) on 4 vCPUs (Intel Xeon).", "r²SCAN single point with band energies (12 atoms, 25 k-points, bands at 60 k-points): 7 s on 16 vCPUs (AMD EPYC).", "r²SCAN single point with band energies, 3 runs (12 atoms, 25 k-points): from 22 s (bands at 6 k-points) to 38 s (bands at 23 k-points) on 4 vCPUs (Intel Xeon), summing to 83 s.", "r²SCAN+SOC single point with band energies (12 atoms, 25 k-points, with a search for the band edges over many further k-points): 65 s on 16 vCPUs (Intel Xeon).", "Together these used 28 vCPU-minutes."]}}